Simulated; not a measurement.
{"formula": "FeTiO3", "space_group": "P1", "property": "lattice thermal conductivity", "of": {"temperature_K": 300}, "method": {"name": "the phonons' Boltzmann equation with three-phonon, four-phonon and isotope scattering but none by spins, and wave-like tunnelling between branches, on forces from r²SCAN+U", "program": "The DFT code, phono3py 4.13 and FourPhonon 1.3, with our own scripts for the force constants", "known_error": "Our test against measurement left out runs that failed such a check."}, "notes": ["Those differ slightly, which adds to the error of any difference between the runs, and can by itself fail a check.", "The forces are those of the antiferromagnetic state that was calculated, at 0 K. Heat that the spins carry is left out, and so is their scattering of phonons. That scattering would lower the lattice's part, above all where the spins are disordered. In our test at 300 K, MnF₂, MnO and MnTe, and NiO and Fe₂O₃ with a U, came out at 0.7 to 1.4 times their measured conductivities, but Cr₂O₃ at 3.4 times.", "An element's sites are numbered in the order in which the structure lists them.", "Wavevectors q are in the reciprocal axes of the conventional cell.", "The remaining notes are on the crystal's structure and ground state.", "The crystal's structure is within 0.1 Å of space group P-1.", "In our tests on oxides, the gap in r²SCAN with a U missed measured ones by 0.5 eV on average, and was about as often too wide as too narrow.", "r²SCAN+U can choose the wrong magnetic order, or give one to a crystal that really has none.", "With a U, an order of the d orbitals can distort a crystal far more than it really does."], "caution": "Some of these results are doubtful; see the notes after them.", "structure": {"cell": {"a": 5.078, "b": 5.108, "c": 5.515, "alpha": 63.23, "beta": 89.99, "gamma": 60.24}, "sites": [["Fe", "1a", 0, 0, 0], ["Fe", "1a", 0.2948, 0.4211, 0.8707], ["Ti", "1a", 0.5012, 0.002, 0.497], ["Ti", "1a", 0.791, 0.4189, 0.3739], ["O", "1a", 0.0817, 0.2237, 0.1917], ["O", "1a", 0.2027, 0.1983, 0.6662], ["O", "1a", 0.426, 0.4856, 0.2057], ["O", "1a", 0.585, 0.5438, 0.6675], ["O", "1a", 0.6947, 0.8758, 0.2057], ["O", "1a", 0.8633, 0.9314, 0.6752]], "relaxed_in": "r²SCAN+U (U = 2.5 eV on Fe and 1.4 eV on Ti)", "starting_structure": "a measured one from the Crystallography Open Database"}, "values": {"conductivity_W_per_m_K": null}, "ground_state": {"method": "r²SCAN+U", "program": "dft", "energy_above_hull_meV_per_atom": 0, "magnetic_order": "antiferromagnetic"}, "notes_on_the_results": {"notes": ["The conductivity isn't settled, since the fitted force constants miss the cubic forces by 31.0%, where the limit is 25%. That is a failure of the fit, which in a magnet or a metal can come of the electrons changing their state as the atoms move.", "The solution itself came to 7.07 W/(m K), as a mean over directions. That and the figures below may be far off, and count as no values. The force constants were fitted to the forces in 142 randomly displaced supercells, with Born charges found by perturbation theory with PBEsol+U, on the crystal as relaxed in that, with a U of 3.5 eV on Fe.", "By direction, the solution came to 7.44 W/(m K) along a, 7.51 along b and 6.87 along c, and its principal values are 6.30, 7.35 and 7.56. The lowest lies 13° from the normal to a and b.", "The heat capacity is 3.00 MJ/(m³ K). In displacements as large as classical thermal motion's, the cubic forces are 16% of the harmonic ones. The strongest bonds set that figure, which says little of a loosely held atom. Over all the modes, most of which carry little heat, the phonons' widths are on average 2.7% of their frequencies. Four-phonon collisions make 5% of the scattering of those that carry the heat.", "Half of the heat is carried by phonons below 73 cm⁻¹, and nine tenths below 210, in a spectrum that reaches 750. Half is carried by free paths of over 36 nm, in modes that hold 0.64% of the heat capacity. Half is carried by phonons that are faster than 3.7 km/s, and half by those that live longer than 7.9 ps. These medians follow whichever modes still carry the heat, so more scattering can raise them.", "By frequency, in steps of 50 cm⁻¹ from zero, the shares of the heat are 18, 46, 19, 5, 4 and 2%, with 5% above 300. By branch, counted from the lowest at each wavevector, the first 6 carry 21, 30, 32, 1, 1 and 2%, and the other 24 together 12%.", "These are the 8 modes with the largest shares of the heat on this mesh of 891 wavevectors, each with its number of equivalent wavevectors, its frequency, speed and lifetime, and their joint share: branch 3 at q = (1/11, 0, 0), ×2, 58 cm⁻¹, 7.8 km/s, 31 ps, 4.2%; branch 3 at q = (0, 0, 1/9), ×2, 56 cm⁻¹, 7.0 km/s, 35 ps, 4.1%; branch 3 at q = (1/11, 1/9, 0), ×2, 64 cm⁻¹, 7.8 km/s, 26 ps, 3.9%; branch 3 at q = (0, 1/9, 1/9), ×2, 70 cm⁻¹, 7.8 km/s, 20 ps, 3.0%; branch 2 at q = (1/11, 0, −1/9), ×2, 35 cm⁻¹, 4.0 km/s, 51 ps, 1.9%; branch 2 at q = (1/11, 1/9, 1/9), ×2, 35 cm⁻¹, 3.8 km/s, 48 ps, 1.6%; branch 1 at q = (0, 1/9, 0), ×2, 34 cm⁻¹, 3.9 km/s, 42 ps, 1.4%; branch 3 at q = (1/11, 1/9, 1/9), ×2, 71 cm⁻¹, 7.7 km/s, 9.8 ps, 1.4%. The modes nearest Γ also stand for the longer waves that the mesh misses, so their shares, and those of the lowest frequencies, depend on the mesh.", "It would be 5% higher without four-phonon scattering, the same with one isotope of each element, and the same by relaxation times. Tunnelling between modes gives 8% of it, or 0.54 W/(m K), which is left out of the shares of the heat above. Our own correction for the longest sound waves, which phono3py's mesh samples poorly, gives 15% of the conductivity. In grains of 100 nm, whose walls scatter every phonon, it is 4.84 W/(m K), or 68% as much. Of the heat in those grains, tunnelling aside, half is carried below 98 cm⁻¹ and nine tenths below 253, and the lowest three branches carry 75%. With the bulk crystal's tunnelling, the conductivity within such a grain is 5.05 W/(m K) along a, 5.20 along b and 4.70 along c. Tunnelling isn't calculated again for the mean values without four-phonon scattering, with one isotope of each element and in grains, but is held at 0.54 W/(m K).", "By the fitted force constants, the lowest optical mode at Γ is 170 cm⁻¹, with 85% of its kinetic energy on Fe (43% on Fe1 and 42% on Fe2) and 13% on Ti; and the lowest mode of the waves that double the cell, at q = (0, 0, 1/2), is 97 cm⁻¹, with 48% of its kinetic energy on Ti (25% on Ti1 and 23% on Ti2), 32% on O and 20% on Fe (14% on Fe2).", "A separate calculation of its harmonic spectrum, by frozen waves, found no imaginary mode at its own wavevectors.", "The remaining notes are on the crystal's structure and ground state.", "The crystal's relaxation began in space group R-3 with 10 atoms in the primitive cell, and didn't keep that symmetry."]}, "run_times": {"this_property": ["Drawing of randomly displaced supercells: 3 s on 4 vCPUs (AMD EPYC).", "r²SCAN+U single point, 139 runs (spin-polarised): from 55 s (60 atoms, 2×2×2 k-mesh) to 17 min (100 atoms, 18 k-points) on 16 vCPUs, summing to 8.6 h.", "r²SCAN+U single point, 2 runs (spin-polarised): 12 min (60 atoms, 2×2×2 k-mesh) and 41 min (80 atoms, 6 k-points) on 16 vCPUs (AMD EPYC).", "r²SCAN+U single point, 5 runs (spin-polarised): from 24 min (80 atoms, 8 k-points) to 45 min (100 atoms, 8 k-points) on 32 vCPUs, summing to 2.9 h.", "r²SCAN+U single point, with its SCF unconverged, 5 runs (spin-polarised): from 9.9 min (80 atoms, 8 k-points) to 21 min (100 atoms, 8 k-points) on 16 vCPUs (AMD EPYC), summing to 84 min.", "PBEsol+U single point, 4 runs (20 atoms, spin-polarised): from 15 s (24 k-points, light settings) to 35 s (48 k-points) on 4 vCPUs (AMD EPYC), summing to 1.7 min.", "PBEsol+U search for the lowest filling of the orbitals, 2 runs (20 atoms, 18 k-points, spin-polarised, light settings): 21 to 71 s each on 4 vCPUs (AMD EPYC).", "PBEsol+U relaxation, 2 runs (20 atoms, spin-polarised): 39 s (48 k-points, 9 steps) and 66 s (192 k-points, 2 steps) on 16 vCPUs (AMD EPYC).", "PBEsol+U single point with band energies, 2 runs (20 atoms, 192 k-points, spin-polarised): 32 s (bands at 45 k-points) and 46 s (bands at 133 k-points) on 16 vCPUs (AMD EPYC).", "PBEsol+U DFPT permittivity and Born charges with their ground state (20 atoms, 80 k-points, 96-point k-mesh for the field's response in a reduced basis, spin-polarised): 5.3 min on 16 vCPUs (AMD EPYC).", "phono3py and FourPhonon, phonon Boltzmann transport with three-phonon scattering and randomly sampled four-phonon processes, after a fit of force constants to given forces (10 atoms, 891 three-phonon q-points): 15 min on 16 vCPUs (Intel Xeon).", "Together these used 273 vCPU-hours."]}}